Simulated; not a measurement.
{"formula": "Rb2USCl5", "space_group": "I4mm", "property": "magnetic ground state among collinear orders", "method": {"name": "r²SCAN+U (U = 1 eV on uranium)", "program": "dft", "known_error": "On oxides and halides of Ce and uranium we have tested it on only two measured magnets, which are too few to give its error."}, "notes": ["The moments are spins alone, and a site's is that within a sphere whose radius is about 0.4 of its atom's shortest bond.", "A label such as Cl1 counts that element's sites, in the structure's order.", "The values with spin–orbit coupling rest on a further run, with no atom moved and the spins started along c. All the others leave it out. A small change in an actinide's spin doesn't show that the coupling matters little.", "The moments on uranium are the spins alone, without the orbital moment, which opposes the spin and is usually as large or larger. The real moments on uranium, and their order, may be quite different, or they may vanish.", "In our tests on UO₂, CeO₂ and CeF₃, the gap in r²SCAN+U was about 1 to 3 eV too narrow (against the measured gaps in Chen and Kaltsoyannis, J. Phys. Chem. C 126, 11426, 2022; Lukens et al., Chemical Science, 2023; and Itoh et al., Journal of Luminescence, 2009).", "With spin–orbit coupling a gap in r²SCAN+U is usually too narrow, so it needn't be nearer the real one than the gap without."], "caution": "Some of these results are doubtful; see the notes after them.", "values": {"magnetic_order": "antiferromagnetic", "kind_of_order_is_decided_in_this_method": true, "net_moment_μB_per_formula_unit": 0.0, "site_moments_μB": {"U": [1.14, -1.14], "S": [0.11, -0.11], "Cl1": [0.05, -0.05]}, "with_spin_orbit": {"sizes_of_spin_moments_μB": {"U": 1.04}}, "without_it_on_the_same_k_points": {"sizes_of_spin_moments_μB": {"U": 1.14}}, "list_of_orders": [{"order": "the ground state's order (spins opposed in none of the U–U pairs at 7.32 Å and all at 7.38 Å)", "energy_meV_per_magnetic_atom": -1.6}, {"order": "spins opposed in all of the U–U pairs at 7.32 Å and half at 7.38 Å", "energy_meV_per_magnetic_atom": -0.9}, {"order": "spins opposed in half of the U–U pairs at 7.32 Å and half at 7.38 Å", "energy_meV_per_magnetic_atom": -0.9}, {"order": "parallel spins", "energy_meV_per_magnetic_atom": 0}]}, "structure": {"cell": {"a": 7.316, "c": 10.515}, "sites": [["Rb", "4b", 0, 0.5, 0], ["U", "2a", 0, 0, 0.2414], ["S", "2a", 0, 0, 0.0136], ["Cl", "2a", 0, 0, 0.4889], ["Cl", "8c", 0.2507, 0.2507, 0.252]], "relaxed_in": "r²SCAN+U (U = 1 eV on uranium)", "starting_structure": "a calculated one from the Alexandria database"}, "ground_state": {"method": "r²SCAN+U", "program": "dft", "energy_above_hull_meV_per_atom": 69}, "notes_on_the_results": {"notes": ["By their coarse meshes of k-points, the list's energies can be several meV off.", "Spins are parallel out to 7.32 Å, and opposed in all of the U–U pairs at 7.38 Å and in none at 10.35 Å. The spins form alternating (001) layers, 5.3 Å apart. With its spins parallel, the net moment is 1.00 μB per formula unit, which counts the spin outside the spheres too. The spins lie 7.3 Å or more apart and hardly couple, so they would be paramagnetic at all but the lowest temperatures.", "This is the lowest state found from five collinear starts. The list's distances and energies, per U, are from rougher runs with fewer k-points, on the structure relaxed from parallel spins. With the full k-points, and relaxed only where that promised a gain, this state lies 1.6 meV per U below parallel spins. Relaxing this order promised next to no gain, so its structure is the one to which the parallel start relaxed. The list leaves out the state without moments, which lies at +927.", "The electrons with a U may settle in several states, and this is the lowest that a search found in this cell."]}}